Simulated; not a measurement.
{"formula": "BaY2Mg9", "space_group": "R-3m", "property": "magnetic ground state among collinear orders", "method": {"name": "r²SCAN", "program": "dft", "known_error": "On metals with no moment on V to Ni or in an f shell in our tests, it told rightly whether a magnet has a net moment or is an antiferromagnet in 4 of 7, gave moments to 7 of 18 that have no magnetic order, and made weak magnets' moments several times too large. Its competing phases and elements may have used any of our builds. Put on one zero, their energies agreed within 0.13 meV per atom in nine of ten, but about one magnetic run in fifty ended in another state."}, "notes": ["The moments are spins alone, and a site's is that within a sphere whose radius is about 0.4 of its atom's shortest bond.", "The polarisation is averaged over about 0.1 eV."], "caution": "Some of these results are doubtful; see the notes after them.", "structure": {"cell": {"a": 6.186, "c": 29.886}, "sites": [["Ba", "3a", 0, 0, 0], ["Y", "6c", 0, 0, 0.1483], ["Mg", "3b", 0, 0, 0.5], ["Mg", "6c", 0, 0, 0.3345], ["Mg", "18h", 0.1637, 0.8363, 0.2471]], "relaxed_in": "r²SCAN", "starting_structure": "a calculated one from the Alexandria database"}, "values": {"magnetic_order": "ferromagnetic", "kind_of_order_is_decided_in_this_method": false, "net_moment_μB_per_formula_unit": 0.46, "magnetisation_T": 0.016, "site_moments_μB": {"Y": 0.12}, "spin_polarisation_at_fermi_level_percent": 8}, "ground_state": {"method": "r²SCAN", "program": "dft", "energy_above_hull_meV_per_atom": 11}, "notes_on_the_results": {"notes": ["The magnetic order is undecided, since a rougher run with opposed spins, which are slight within the atomic spheres, ended near or below parallel spins and wasn't followed up. The values are for the lowest of the other states. DFT often gives a metal weak moments that the real one lacks, so this one's may not be real.", "No state is clearly lower than this one, of those found from seven collinear starts. One rougher run, whose opposed spins are slight within the atomic spheres, ended 1.2 meV per Y above parallel spins, and isn't counted among the other states."]}}